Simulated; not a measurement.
{"formula": "Cu2MgSnSe4", "space_group": "P-42m", "property": "phonon spectrum", "method": {"name": "harmonic phonons by finite displacements in r²SCAN", "program": "The DFT code for the forces and phonopy 4.13 for the interpolation, with our own scripts for the force constants and sums", "known_error": "In our tests on crystals that r²SCAN makes metals without moments, the entropy at 298 K was typically 2% from the measured one and at worst 13% too low (13 crystals), the highest optical frequency at Γ, without any longitudinal shift, typically 4% and at worst 14% (14), and the zone's boundary wasn't tested."}, "notes": ["The force constants are from frozen waves at 6 distinct wavevectors, on a superlattice that is at least 11 Å across.", "The electrons are smeared by 0.15 eV, which weakens any anomaly that comes from the Fermi surface.", "The sums over the modes are given whether or not the crystal survives to each temperature, and leave out anharmonicity, thermal expansion and the electrons' part.", "The k-points can move a metal's low modes far: in our tests a denser mesh raised one by half in one metal, and made a large imaginary one real in another.", "An instability that the Fermi surface causes between the calculated wavevectors could be missed, as could a weak one to a uniform strain.", "The Debye temperature is that of a Debye spectrum with the same mean frequency, and can lie far from the usual one, which rests on the sound waves.", "The dispersion's lines are in the reciprocal axes of the conventional cell, and run from Γ up to the wave that doubles the primitive cell. A point with * is interpolated, which is least sure for the lowest branches, and can make a real mode imaginary.", "The values leave out spin–orbit coupling.", "The remaining notes are on the crystal's structure and ground state.", "r²SCAN puts Cu's and Ag's filled d levels too high, so such a compound's gap is typically 0.6 to 1.1 eV too narrow, and can close."], "caution": "Some of these results are doubtful; see the notes after them.", "structure": {"cell": {"a": 5.795, "c": 5.714}, "sites": [["Cu", "2e", 0.5, 0, 0], ["Mg", "1b", 0.5, 0.5, 0.5], ["Sn", "1c", 0, 0, 0.5], ["Se", "4n", 0.2518, 0.2518, 0.2259]], "relaxed_in": "r²SCAN", "starting_structure": "a calculated one from the Open Quantum Materials Database"}, "values": {"has_imaginary_modes": false, "highest_frequency_cm-1": 313, "optical_frequencies_at_gamma_cm-1": [51, 60, 60, 68, 74, 74, 139, 157, 157, 175, 180, 180, 180, 181, 185, 212, 212, 212, 279, 279, 305], "frequencies_at_zone_boundary_cm-1": {"A": [38, 45, 45, 46, 47, 52, 56, 56, 131, 139, 139, 145, 173, 182, 184, 184, 185, 191, 211, 211, 216, 279, 279, 305], "M": [41, 51, 56, 56, 71, 71, 78, 86, 124, 134, 134, 146, 169, 172, 172, 184, 184, 187, 211, 211, 230, 275, 275, 310], "Z": [44, 44, 59, 59, 62, 82, 85, 85, 102, 112, 156, 156, 165, 168, 174, 181, 181, 190, 210, 210, 230, 274, 274, 313], "X": [47, 51, 55, 60, 76, 78, 80, 88, 93, 130, 145, 145, 166, 167, 178, 182, 185, 192, 206, 213, 230, 275, 294, 296], "R": [50, 51, 54, 60, 68, 74, 80, 93, 117, 128, 135, 142, 165, 167, 176, 182, 186, 195, 209, 215, 224, 279, 284, 296]}, "dispersion_cm-1": {"(ζ, 0, 0)": {"ζ = 0": [0, 0, 0, 51, 60, 60, 68, 74, 74, 139, 157, 157, 175, 180, 180, 180, 181, 185, 212, 212, 212, 279, 279, 305], "ζ = 1/8*": [16, 18, 29, 52, 62, 62, 68, 75, 75, 139, 154, 156, 173, 179, 179, 182, 182, 185, 211, 213, 216, 278, 281, 304], "ζ = 1/4*": [31, 34, 53, 56, 67, 68, 69, 80, 80, 140, 146, 154, 170, 175, 178, 180, 184, 188, 209, 213, 222, 277, 287, 300], "ζ = 3/8*": [42, 47, 53, 64, 73, 73, 77, 85, 86, 136, 142, 150, 168, 170, 178, 182, 185, 191, 207, 213, 228, 275, 292, 297], "ζ = 1/2": [47, 51, 55, 60, 76, 78, 80, 88, 93, 130, 145, 145, 166, 167, 178, 182, 185, 192, 206, 213, 230, 275, 294, 296]}, "(ζ, ζ, 0)": {"ζ = 0": [0, 0, 0, 51, 60, 60, 68, 74, 74, 139, 157, 157, 175, 180, 180, 180, 181, 185, 212, 212, 212, 279, 279, 305], "ζ = 1/8*": [21, 23, 42, 53, 61, 67, 69, 74, 78, 139, 151, 155, 172, 177, 179, 181, 182, 186, 211, 213, 217, 279, 282, 303], "ζ = 1/4*": [35, 46, 56, 62, 69, 73, 74, 76, 93, 141, 142, 147, 168, 174, 176, 182, 184, 189, 211, 213, 225, 279, 283, 302], "ζ = 3/8*": [42, 54, 59, 63, 64, 70, 78, 83, 113, 135, 138, 146, 168, 172, 173, 183, 185, 188, 211, 212, 229, 276, 278, 307], "ζ = 1/2": [41, 51, 56, 56, 71, 71, 78, 86, 124, 134, 134, 146, 169, 172, 172, 184, 184, 187, 211, 211, 230, 275, 275, 310]}, "(0, 0, ζ)": {"ζ = 0": [0, 0, 0, 51, 60, 60, 68, 74, 74, 139, 157, 157, 175, 180, 180, 180, 181, 185, 212, 212, 212, 279, 279, 305], "ζ = 1/8*": [16, 16, 30, 52, 60, 60, 71, 75, 75, 138, 157, 157, 172, 177, 180, 180, 183, 185, 212, 212, 216, 278, 278, 306], "ζ = 1/4*": [30, 30, 56, 57, 60, 60, 78, 79, 79, 133, 157, 157, 168, 172, 179, 181, 181, 188, 211, 211, 223, 276, 276, 309], "ζ = 3/8*": [40, 40, 60, 60, 60, 76, 83, 83, 89, 123, 156, 156, 165, 169, 175, 181, 181, 190, 211, 211, 228, 275, 275, 312], "ζ = 1/2": [44, 44, 59, 59, 62, 82, 85, 85, 102, 112, 156, 156, 165, 168, 174, 181, 181, 190, 210, 210, 230, 274, 274, 313]}}, "density_of_states": {"bin_width_cm-1": 20, "percent_of_modes": [0, 2, 13, 16, 4, 2, 6, 7, 12, 13, 9, 4, 0, 5, 4, 3]}, "mean_frequency_cm-1": 150, "mean_frequency_by_element_cm-1": {"Cu": 113, "Mg": 248, "Sn": 135, "Se": 148}, "debye_temperature_of_the_mean_frequency_K": 288, "widest_gap_cm-1": 44, "branch_groups": [{"branches": 12, "range_cm-1": [0, 157], "kinetic_energy_percent": {"Se": 44, "Cu": 37, "Sn": 14}}, {"branches": 6, "range_cm-1": [164, 195], "kinetic_energy_percent": {"Se": 74, "Cu": 25}}, {"branches": 3, "range_cm-1": [206, 230], "kinetic_energy_percent": {"Se": 57, "Sn": 43}}, {"branches": 3, "range_cm-1": [274, 313], "kinetic_energy_percent": {"Mg": 79, "Se": 20}}], "zero_point_energy_meV_per_atom": 27.9, "vibrational_free_energy_meV_per_atom": {"50 K": 27, "100 K": 22, "200 K": -1, "298 K": -35, "600 K": -182, "1000 K": -437}, "vibrational_entropy_J_per_K_mol_atoms": {"50 K": 5.7, "100 K": 14.7, "200 K": 28.5, "298 K": 37.7, "600 K": 54.6, "1000 K": 67.3}, "isochoric_heat_capacity_J_per_K_mol_atoms": {"50 K": 9.1, "100 K": 16.9, "200 K": 22.2, "298 K": 23.6, "600 K": 24.6, "1000 K": 24.8}, "isochoric_specific_heat_at_298_K_J_per_g_K": 0.323, "mean_on_site_force_constant_N_per_m": {"Cu": 59, "Mg": 97, "Sn": 165, "Se": 122}, "rms_displacement_along_one_axis_at_298_K_Å": {"Cu": 0.14, "Mg": 0.12, "Sn": 0.102, "Se": 0.108}, "rms_displacement_along_one_axis_at_0_K_Å": {"Cu": 0.055, "Mg": 0.061, "Sn": 0.039, "Se": 0.044}, "rms_displacement_by_axis_at_298_K_Å": {"Cu": {"c": 0.146, "perpendicular to c": 0.137}, "Mg": {"c": 0.124, "perpendicular to c": 0.118}, "Sn": {"c": 0.1, "perpendicular to c": 0.102}, "Se": {"c": 0.105, "perpendicular to c": 0.109}}}, "ground_state": {"method": "r²SCAN", "program": "dft", "energy_above_hull_meV_per_atom": 25, "magnetic_order": "none"}, "notes_on_the_results": {"notes": ["The zone's boundary is listed only where a wave doubles the cell. The softest mode there has 53% of its kinetic energy on Cu and 47% on Se, and moves the atoms mostly perpendicular to c. Cu moves furthest.", "It's calculated as a metal, without LO–TO splitting, so if the real crystal has a gap, the top of each band of modes may be too low."]}, "run_times": {"this_property": ["r²SCAN single point (8 atoms, 432 k-points): 41 s on 4 vCPUs (AMD EPYC).", "r²SCAN single point, 35 runs: from 23 s (8 atoms, 432 k-points) to 82 s (16 atoms, 6×6×6 k-mesh) on 16 vCPUs (AMD EPYC), summing to 30 min.", "phonopy, phonon spectrum and thermal properties from given force constants (8 atoms): 2 s on 4 vCPUs (AMD EPYC).", "phonopy, phonon density of states from given force constants (8 atoms): 1 s on 4 vCPUs (AMD EPYC).", "phonopy, phonon dispersion from given force constants (8 atoms): 1 s on 4 vCPUs (AMD EPYC).", "Together these used 8.1 vCPU-hours."]}}